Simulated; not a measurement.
{"formula": "HoBi(AsO4)2", "space_group": "I-4m2", "property": "effective masses", "method": {"name": "r²SCAN without spin–orbit coupling or phonons, as the bare bands' conductivity masses, averaged over each edge's carriers at 300 K", "program": "Our DFT code and BoltzTraP2 26.3.1 (and our DFT code for the ground state's spin–orbit coupling)", "known_error": "Without spin–orbit coupling, masses in compounds of Tl, Pb, Bi, Po or At can be far off, and in our tests on two lead chalcogenides were about four times the measured ones or more."}, "notes": ["A carrier's mass is the harmonic mean over directions.", "The distance to the next band is the least at one k-point, among the states within 0.1 eV of the edge.", "Spin–orbit coupling on its heavy atoms can change the masses markedly.", "Real 4f levels, which are left out, can lie within the gap, and then take the place of a band edge.", "Coordinates of k are in the reciprocal axes of the conventional cell.", "The remaining notes are on the crystal's structure and ground state.", "Ho is calculated as trivalent, with its 4f electrons held in the core, so their moment and levels are left out. Its PAW file is pslibrary's, regenerated with an added f projector that was set by agreement with VASP.", "The gap in r²SCAN is usually too narrow, but the 4f levels that are left out, above all Pr's and Tb's, can really lie inside a wide gap, and make the real one narrower still.", "With spin–orbit coupling a gap in r²SCAN is usually too narrow, so it needn't be nearer the real one than the gap without."], "values": {"electron_mass_mₑ": 0.6, "electron_masses_by_direction_mₑ": {"in the ab plane": 0.46, "along c": 1.4}, "electron_density_of_states_mass_mₑ": 1.0, "effective_density_of_conduction_states_at_300_K_per_cm3": 2.6e+19, "conduction_bottom_at": "zone-boundary point k = (0.5, 0.5, 0)", "distance_to_the_next_conduction_band_eV": 1.58, "hole_mass_mₑ": 0.73, "hole_masses_by_direction_mₑ": null, "hole_density_of_states_mass_mₑ": 1.7, "effective_density_of_valence_states_at_300_K_per_cm3": 5.7e+19, "valence_top_at": "zone-boundary point k = (0.5, 0.5, 0)", "distance_to_the_next_valence_band_eV": 1.19}, "structure": {"cell": {"a": 7.155, "c": 6.353}, "sites": [["Ho", "2a", 0, 0, 0], ["Bi", "2c", 0, 0.5, 0.25], ["As", "2b", 0, 0, 0.5], ["As", "2d", 0, 0.5, 0.75], ["O", "8i", 0.1761, 0, 0.6774], ["O", "8i", 0.3161, 0, 0.0826]], "relaxed_in": "r²SCAN", "starting_structure": "a calculated one, made by putting other elements into a structure from the Materials Project or the Crystallography Open Database and relaxing it with the learned potential PET-OMat"}, "ground_state": {"method": "r²SCAN", "program": "Our DFT code, and our DFT code for spin–orbit coupling", "energy_above_hull_meV_per_atom": 16, "magnetic_order_without_4f_moments": "none"}, "notes_on_the_results": {"notes": ["The remaining notes are on the crystal's structure and ground state.", "The earlier builds can't add it with PAW files that hold 4f electrons in the core. The two runs' gaps are 3.33 eV with the coupling and 3.87 eV without it, and the gap that is given adds that change to the ground state's own."]}, "run_times": {"this_property": ["Our DFT code, r²SCAN single point with band energies, 2 runs (12 atoms, 4×4×4 k-mesh): 28 s (bands at 60 k-points) and 29 s (bands at 40 k-points) on 4 vCPUs (Intel Xeon).", "Our DFT code, r²SCAN single point with band energies, 4 runs (12 atoms, 4×4×4 k-mesh): from 15 s (bands at 169 k-points) to 35 s (bands at 320 k-points) on 16 vCPUs (Intel Xeon), summing to 85 s.", "BoltzTraP2, band interpolation and Boltzmann transport (12 atoms, 2 bands, 498 irreducible k-points): 18 s on 4 vCPUs (AMD EPYC).", "Together these used 28 vCPU-minutes."]}}